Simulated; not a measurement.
{"formula": "FrAmSe4", "space_group": "P4/nbm", "property": "magnetic ground state among collinear orders", "method": {"name": "r²SCAN+rVV10", "program": "dft", "known_error": "On compounds of Ce, Yb and the actinides in our tests, it told rightly whether a magnet has a net moment or is an antiferromagnet in 29 of 41, and gave moments to 30 of 43 that have no magnetic order."}, "notes": ["The moments are spins alone, and a site's is that within a sphere whose radius is about 0.4 of its atom's shortest bond.", "The values with spin–orbit coupling rest on a further run, with no atom moved and the spins started along c. All the others leave it out.", "The polarisation is averaged over about 0.1 eV.", "Nearly all the compounds of Am and Fr from which the hull is built are copies of like elements' compounds, so a missing competing phase is likelier than usual.", "A partly filled 5f shell has several states in r²SCAN, and a calculation can end in one that is up to 0.1 eV per atom above the lowest, with another gap and another ranking of the magnetic orders. In our tests against measurement, r²SCAN bound trivalent americium too weakly, by about 0.8 eV for each Am atom, and tetravalent by 0.4. So it can make americium divalent where it really isn't.", "The moments on americium are the spins alone, without the orbital moment. In trivalent americium, the usual kind, the orbital moment cancels the spin, so americium may really have no moment.", "r²SCAN+rVV10 can give a metal moments that are too large, or that the real one lacks, and can choose the wrong order."], "caution": "Some of these results are doubtful; see the notes after them.", "values": {"magnetic_order": "ferromagnetic", "kind_of_order_is_decided_in_this_method": false, "net_moment_μB_per_formula_unit": 6.05, "magnetisation_T": 0.39, "site_moments_μB": {"Am": 6.12, "Se": -0.06}, "spin_polarisation_at_fermi_level_percent": 84, "with_spin_orbit": {"sizes_of_spin_moments_μB": {"Am": 5.87}, "net_spin_moment_μB_per_formula_unit": 5.89}, "without_it_on_the_same_k_points": {"sizes_of_spin_moments_μB": {"Am": 6.11}, "net_spin_moment_μB_per_formula_unit": 6.03}, "list_of_orders": [{"order": "parallel spins", "energy_meV_per_magnetic_atom": 0}, {"order": "spins opposed in none of the Am–Am pairs at 4.45 Å and all at 9.24 Å", "energy_meV_per_magnetic_atom": 0.0}, {"order": "spins opposed in half of the Am–Am pairs at 4.45 Å and all at 9.24 Å", "energy_meV_per_magnetic_atom": 5.8}, {"order": "spins opposed in half of the Am–Am pairs at 4.45 Å and none at 9.24 Å", "energy_meV_per_magnetic_atom": 6.2}, {"order": "spins opposed in all of the Am–Am pairs at 4.45 Å and all at 9.24 Å", "energy_meV_per_magnetic_atom": 17.4}]}, "structure": {"origin_choice": 2, "cell": {"a": 6.299, "c": 9.239}, "sites": [["Fr", "2a", 0.25, 0.25, 0], ["Am", "2b", 0.25, 0.25, 0.5], ["Se", "8m", 0.1159, 0.8841, 0.3072]], "relaxed_in": "r²SCAN+rVV10", "starting_structure": "a guess, made by putting other elements into another crystal's structure, with its cell estimated from like compounds, by learned potentials and a fit to DFT's volumes"}, "ground_state": {"method": "r²SCAN+rVV10", "program": "dft", "energy_above_hull_meV_per_atom": 2}, "notes_on_the_results": {"notes": ["By their coarse meshes of k-points, the list's energies can be several meV off.", "The magnetic order is undecided, since the lowest states are too close to rank with confidence. One of them has opposed spins and no net moment, and the values are for another.", "This is the lowest state found from 13 collinear starts. The list's distances and energies, per Am, are from rougher runs with fewer k-points, on the structure relaxed from parallel spins. With the full k-points, and relaxed only where that promised a gain, the best other state lies within 0.1 meV per Am of it. The list leaves out further states, from +6.3 up.", "It isn't a half-metal: the minority spin has a gap of 1.29 eV, but the Fermi level lies 0.13 eV below it. r²SCAN puts the filled 5f levels of americium too high and the empty ones too low, which can close a gap, and then makes its magnetic order and spin polarisation unreliable.", "Spin–orbit coupling takes the ground state's density of states at the Fermi level from 0.39 to 0.56 per eV per atom. So large a change may come from a sharp peak, and is then unreliable."]}}